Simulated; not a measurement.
{"series": "Cu in place of Ge at the dislocations of Ge", "what_changes": "the dislocation", "about": "These values are gathered from the members' own records, and the series may have further members that aren't given here. A pair of members is compared in the methods that have both. The methods disagree on it if two put it in opposite orders, each by more than any stated margin, and it's otherwise too close to tell if one is within that margin. Signs are counted likewise. A percentage is null where the mean size is within the margin. Agreement between methods doesn't show that they're right.", "quantities": [{"quantity": "the binding energy at the best place found, with the Fermi level at mid-gap unless a note says otherwise, in eV (positive for attraction)", "methods_and_checks": ["Plane-wave PAW DFT, on periodic arrays of dislocations 1 to 4 nm apart. r²SCAN relaxed the structures, and the other methods are single points. This kind of calculation missed its small check against measurements. In Si, r²SCAN binds neutral O 44% and neutral B 90% more strongly than measured, and neutral Au 53% more weakly, though measurements average over sites. A weaker check of sites, mostly against images of nitride alloys, passed with 9 of 10: in eight cases in GaN, AlN and diamond (four from one experiment) r²SCAN puts the solute on the observed side of the core, as its size alone would, and in GaN it picks the dislocation that gathers more Al, but not the one that gathers more Mg. Binding energies in other hosts, and the charge levels, are unchecked."], "members": [{"member": "30° Shockley partial", "note": "Its charge is −1 at the core and −2 in the perfect crystal. Its record lists doubts.", "r²SCAN": 1.07, "HSE06": 1.18, "dielectric-dependent r²SCAN hybrid": 1.1}, {"member": "90° Shockley partial (double period)", "note": "Its charge is −1 at the core and −2 in the perfect crystal. Its record lists doubts.", "r²SCAN": 1.12, "HSE06": 1.24, "dielectric-dependent r²SCAN hybrid": 1.16}, {"member": "90° Shockley partial (single period)", "note": "Its charge is −1 at the core and −2 in the perfect crystal. Its record lists doubts.", "r²SCAN": 1.16, "HSE06": 1.33, "dielectric-dependent r²SCAN hybrid": 1.21}, {"member": "perfect screw dislocation (glide set)", "note": "Its charge is −1 at the core and −2 in the perfect crystal. Its Fermi level is 48% of the way up the gap. In r²SCAN the clean cell would itself take up charge at that Fermi level, so the neutral line isn't the true reference there. Its record lists other doubts.", "r²SCAN": 1.08, "HSE06": 1.22, "dielectric-dependent r²SCAN hybrid": 1.12}], "agreement": {"margin": 0.03, "all methods": {"on_each_member's_sign": {"agree": 4, "disagree": 0}, "on_each_pair's_order": {"agree": 4, "disagree": 0, "too_close_to_tell": 2}}, "HSE06 against r²SCAN": {"on_each_member's_sign": {"agree": 4, "disagree": 0}, "on_each_pair's_order": {"agree": 4, "disagree": 0, "too_close_to_tell": 2}, "mean_difference": 0.135, "mean_absolute_difference_as_percent_of_the_mean_size": 12.2, "mean_absolute_difference_in_changes_between_members_as_percent_of_their_mean_size": 64.5}, "dielectric-dependent r²SCAN hybrid against r²SCAN": {"on_each_member's_sign": {"agree": 4, "disagree": 0}, "on_each_pair's_order": {"agree": 5, "disagree": 0, "too_close_to_tell": 1}, "mean_difference": 0.04, "mean_absolute_difference_as_percent_of_the_mean_size": 3.6, "mean_absolute_difference_in_changes_between_members_as_percent_of_their_mean_size": 19.4}}}]}